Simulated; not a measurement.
{"formula": "TiNiPtGa", "space_group": "F-43m", "property": "plasma frequency and Fermi velocity", "method": {"name": "r²SCAN", "program": "The DFT code and BoltzTraP2 26.3.1", "known_error": "In our tests on 28 metals, its plasma frequencies missed the measured ones by 13% in the median and were mostly too high, most of all in the magnets Fe and FeSn, at 1.7 and 2.6 times the measured."}, "notes": ["BoltzTraP2 interpolated the bands from 120 irreducible k-points. The sums over the Fermi surface are at 300 K, without spin–orbit coupling. The plasma frequency is Drude's, unscreened. All electrons are taken to have one mean free path λ, which isn't calculated. Correlations that make electrons heavier are left out."], "values": {"plasma_frequency_eV": 3.94, "rms_fermi_velocity_1e5_m_per_s": 3.27, "resistivity_times_mean_free_path_1e-16_ohm_m2": 10.8}, "structure": {"cell": {"a": 6.062}, "sites": [["Ti", "4a", 0, 0, 0], ["Ni", "4c", 0.25, 0.25, 0.25], ["Pt", "4d", 0.75, 0.75, 0.75], ["Ga", "4b", 0.5, 0.5, 0.5]], "relaxed_in": "r²SCAN", "starting_structure": "a calculated one from the Open Quantum Materials Database"}, "ground_state": {"method": "r²SCAN", "program": "dft", "energy_above_hull_meV_per_atom": 51, "magnetic_order": "none"}, "notes_on_the_results": {"notes": ["On their own k-mesh, these sums have 0.77 states per eV and atom at the Fermi level."]}, "run_times": {"this_property": ["r²SCAN single point with band energies, 3 runs (4 atoms, 9×9×9 k-mesh): from 8 s (bands at 56 k-points) to 18 s (bands at 320 k-points) on 4 vCPUs (Intel Xeon), summing to 35 s.", "BoltzTraP2, band interpolation and Boltzmann transport, 2 runs (4 atoms, 3 bands): 3 s (56 irreducible k-points) and 4 s (120 irreducible k-points) on 4 vCPUs (Intel Xeon).", "Together these used 2.8 vCPU-minutes."]}}